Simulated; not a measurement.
{"formula": "KLaI4", "space_group": "P2/m", "property": "effective masses", "method": {"name": "r²SCAN+rVV10 without spin–orbit coupling or phonons, as the bare bands' conductivity masses, averaged over each edge's carriers at 300 K", "program": "The DFT code and BoltzTraP2 26.3.1", "known_error": "In our tests against HSE06 with spin–orbit coupling, r²SCAN's mean masses were 8% off for the electrons of 12 semiconductors and 13% off for the holes of nine, which were mostly too light."}, "notes": ["The layers lie in the bc plane.", "A carrier's mass is the harmonic mean over directions.", "The distance to the next band is the least at one k-point, among the states within 0.1 eV of the edge.", "Spin–orbit coupling on its heavy atoms can change the masses markedly.", "The remaining notes are on the crystal's structure and ground state.", "The gap of a halide in r²SCAN+rVV10 is typically 25 to 35% too narrow, by our tests.", "With spin–orbit coupling a gap in r²SCAN+rVV10 is usually too narrow, so it needn't be nearer the real one than the gap without."], "structure": {"cell": {"a": 7.386, "b": 4.763, "c": 8.603, "beta": 110.81}, "sites": [["K", "1a", 0, 0, 0], ["La", "1f", 0, 0.5, 0.5], ["I", "2m", 0.2608, 0, 0.7235], ["I", "2n", 0.2533, 0.5, 0.2782]], "relaxed_in": "r²SCAN+rVV10", "starting_structure": "a calculated one from the Alexandria database"}, "values": {"electron_mass_mₑ": 2.6, "electron_masses_by_direction_mₑ": {"along b": 1.4, "at 5° from [101]": 2.6, "at 4° from [10−1]": 14}, "electron_mass_within_layers_mₑ": 2.3, "electron_density_of_states_mass_mₑ": 2.7, "effective_density_of_conduction_states_at_300_K_per_cm3": 1.1e+20, "conduction_bottom_at": "Γ", "distance_to_the_next_conduction_band_eV": 0.22, "hole_mass_mₑ": 1.5, "hole_masses_by_direction_mₑ": {"at 5° from the normal to the bc plane": 0.77, "at 5° from c": 2.7, "along b": 3.2}, "hole_mass_within_layers_mₑ": 2.9, "hole_density_of_states_mass_mₑ": 1.7, "effective_density_of_valence_states_at_300_K_per_cm3": 5.8e+19, "valence_top_at": "Γ", "distance_to_the_next_valence_band_eV": 0.13}, "ground_state": {"method": "r²SCAN+rVV10", "program": "dft", "energy_above_hull_meV_per_atom": 85, "magnetic_order": "none"}, "run_times": {"this_property": ["r²SCAN+rVV10 single point with band energies (6 atoms, 36 k-points, bands at 63 k-points): 10 s on 4 vCPUs (AMD EPYC).", "r²SCAN+rVV10 single point with band energies, 4 runs (6 atoms, 36 k-points): from 9 s (bands at 251 k-points) to 14 s (bands at 320 k-points) on 16 vCPUs, summing to 42 s.", "BoltzTraP2, band interpolation and Boltzmann transport (6 atoms, 12 bands, 569 irreducible k-points): 11 s on 4 vCPUs (AMD EPYC).", "Together these used 13 vCPU-minutes."]}}